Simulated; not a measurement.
{"formula": "YbSe", "space_group": "Fm-3m", "property": "the elastic constants, and the bulk, shear and Young's moduli", "method": {"name": "small strains, starting from the crystal as relaxed in BLYP", "program": "our DFT code", "run_in": "BLYP", "as_run": ["Our DFT code strained the relaxed crystal, in BLYP."], "in_general": "The cell is strained slightly along each independent direction, its atoms are relaxed, and the elastic constants are read from the stresses, in the ground state's own method and magnetic order. The moduli are Hill's means for a dense polycrystal at 0 K. They say how a perfect crystal gives at first, and nothing of when it yields or breaks. Our DFT code, VASP or ABINIT gives the forces and stresses, and our own scripts fit the constants to them. Outside our DFT code they also relax the atoms, and they correct VASP's stress for its cutoff."}, "notes": ["Our DFT code strained the relaxed crystal, in BLYP."], "structure": {"cell": {"a": 5.998}, "sites": [["Yb", "4a", 0, 0, 0], ["Se", "4b", 0.5, 0.5, 0.5]], "relaxed_in": "BLYP", "starting_structure": "a measured one from the Crystallography Open Database"}, "values": {"bulk_modulus_in_GPa": 43, "shear_modulus_in_GPa": 34, "Young's_modulus_in_GPa": 81}, "notes_on_the_results": {"notes": ["Elastic constants in GPa (atoms relaxed under strains of about 2%): C₁₁ = 105, C₁₂ = 12.4, C₄₄ = 28.0.", "A polycrystal, by Hill's mean: bulk modulus 43.2 GPa, shear modulus 34.2 GPa, Young's modulus 81.2 GPa, Poisson's ratio 0.19."]}, "run_times": {"this_calculation": ["Our DFT code, BLYP relaxation in a fixed cell for the elastic constants, 2 runs (2 atoms, 19×19×19 k-mesh, 1 step): 7 to 12 s each on 16 vCPUs."]}}